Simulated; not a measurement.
{"formula": "ZnSnF4", "space_group": "P-1", "property": "Seebeck coefficient against doping and temperature", "of": {"carriers": "holes"}, "method": {"name": "Boltzmann equation at a constant relaxation time, on r²SCAN's bands with spin–orbit coupling", "program": "The DFT code and BoltzTraP2 26.3.1", "known_error": "In our only tests with gaps over 1 eV in r²SCAN, on three oxides and TiCoSb, whose gaps reach 2.2 eV, it fell short of all 14 measured coefficients, typically by a third."}, "notes": ["BoltzTraP2 interpolated the bands from 290 k-points that symmetry leaves distinct, and misses further points near the edges by about 1 meV.", "Each mass is that of one parabolic band with as many holes and the same conductivity or Seebeck coefficient.", "The values without an axis are for grains of all orientations side by side. In so low a symmetry the axes are the conductivity's principal ones, which are found anew at each doping and temperature.", "While one sign of carrier conducts, the coefficient depends on how the relaxation time changes with energy, and not on its length. The second set of values has scattering in proportion to the density of states, which in doped crystals missed measurements by more, nearly always falling short, and sometimes had the wrong sign.", "The highest power factor is sought among the dopings of 10¹⁷ to 10²¹ per cm³ that give the coefficient the carriers' own sign, and leave the Fermi level within 0.5 eV of the gap.", "Doping only moves the Fermi level in the static crystal's bands, which is crude at 10²¹ per cm³. Phonon drag and polarons are left out, and whether the crystal can be so doped or so heated isn't calculated.", "The remaining notes are on the crystal's structure and ground state.", "The gap of a halide in r²SCAN is typically 25 to 35% too narrow, by our tests."], "values": {"net_doping_per_cm3": [1e+18, 1e+19, 1e+20, 1e+21], "seebeck_coefficient_microvolt_per_K": {"300 K": [612, 415, 223, 63], "600 K": [690, 492, 295, 111], "900 K": [731, 532, 335, 143]}, "seebeck_coefficient_with_scattering_by_density_of_states_microvolt_per_K": {"300 K": [564, 367, 181, 53], "600 K": [658, 460, 265, 92], "900 K": [703, 504, 308, 120]}, "seebeck_coefficient_by_axis_microvolt_per_K": {"best conducting": {"300 K": [612, 415, 223, 62], "600 K": [689, 491, 294, 108], "900 K": [729, 531, 333, 141]}, "second": {"300 K": [613, 415, 223, 66], "600 K": [694, 495, 299, 115], "900 K": [734, 536, 338, 146]}, "third": {"300 K": [611, 412, 214, 54], "600 K": [678, 480, 283, 110], "900 K": [728, 530, 333, 153]}}, "conductivity_over_relaxation_time_1e18_per_ohm_m_s": {"300 K": [0.017, 0.17, 1.7, 14], "600 K": [0.015, 0.15, 1.5, 13], "900 K": [0.014, 0.14, 1.4, 13]}, "conductivity_over_relaxation_time_by_axis_1e18_per_ohm_m_s": {"best conducting": {"300 K": [0.034, 0.34, 3.3, 28], "600 K": [0.03, 0.3, 2.9, 26], "900 K": [0.027, 0.27, 2.7, 24]}, "second": {"300 K": [0.016, 0.16, 1.5, 13], "600 K": [0.014, 0.14, 1.4, 13], "900 K": [0.013, 0.13, 1.3, 12]}, "third": {"300 K": [0.0022, 0.022, 0.21, 1.4], "600 K": [0.0018, 0.018, 0.17, 1.4], "900 K": [0.0016, 0.016, 0.16, 1.4]}}, "fermi_level_below_the_valence_band_top_eV": {"300 K": [-0.12, -0.06, 0.0, 0.13], "600 K": [-0.3, -0.18, -0.05, 0.12], "900 K": [-0.49, -0.31, -0.13, 0.09]}, "conductivity_mass_in_electron_masses": {"300 K": [1.6, 1.6, 1.7, 2.0], "600 K": [1.8, 1.9, 1.9, 2.1], "900 K": [2.0, 2.0, 2.1, 2.2]}, "seebeck_mass_in_electron_masses": {"300 K": [2.5, 2.5, 2.5, 2.1], "600 K": [2.3, 2.3, 2.3, 2.0], "900 K": [2.1, 2.1, 2.1, 1.9]}, "highest_power_factor_over_relaxation_time_1e10_W_per_m_K2_s": {"300 K": 9.4, "600 K": 19, "900 K": 27}, "doping_at_that_power_factor_per_cm3": {"300 K": 2e+20, "600 K": 5e+20, "900 K": 7e+20}, "seebeck_coefficient_at_that_power_factor_microvolt_per_K": {"300 K": 155, "600 K": 169, "900 K": 174}, "gap_of_these_bands_eV": 3.5}, "structure": {"cell": {"a": 5.021, "b": 5.444, "c": 6.663, "alpha": 72.8, "beta": 70.86, "gamma": 89.57}, "sites": [["Zn", "1a", 0, 0, 0], ["Zn", "1e", 0.5, 0.5, 0], ["Sn", "2i", 0.2309, 0.7327, 0.5659], ["F", "2i", 0.0203, 0.9731, 0.3089], ["F", "2i", 0.1816, 0.4533, 0.3058], ["F", "2i", 0.236, 0.3486, 0.88], ["F", "2i", 0.3481, 0.829, 0.8787]], "relaxed_in": "r²SCAN", "starting_structure": "a calculated one from the Alexandria database"}, "ground_state": {"method": "r²SCAN", "program": "dft", "energy_above_hull_meV_per_atom": 19, "magnetic_order": "none"}, "notes_on_the_results": {"notes": ["The bands have a gap of 3.50 eV, against a gap of 3.52 eV without spin–orbit coupling.", "Within 0.3 eV of their top, the valence bands have maxima at the zone-boundary point k = (0, 0, 0.5) (one valley). Here k is in the reciprocal axes of the conventional cell. Valleys with a barrier of under 15 meV between them count as one."]}, "run_times": {"this_property": ["r²SCAN+SOC single point with band energies, 3 runs (12 atoms, 60 k-points): from 13 s (bands at 7 k-points) to 45 s (bands at 179 k-points) on 16 vCPUs (Intel Xeon), summing to 94 s.", "BoltzTraP2, band interpolation and Boltzmann transport (12 atoms, 4 bands, 290 irreducible k-points): 8 s on 4 vCPUs (Intel Xeon).", "BoltzTraP2, band interpolation and search for valleys (12 atoms, 4 bands, 290 irreducible k-points): 5 s on 4 vCPUs (Intel Xeon).", "Together these used 26 vCPU-minutes."]}}